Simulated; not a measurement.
{"formula": "CaAl2SiO6", "space_group": "Cc", "property": "vacancy", "of": {"defect": "Si vacancy", "charge": 0}, "method": {"name": "r²SCAN supercell, relaxed in a fixed cell", "program": "dft", "known_error": "In 25 pure metals the vacancy's energy was 0.3 eV from the measured one on average and up to 1.1 eV off, and five vacancies other than O's in compounds with a gap were 0.2 to 1.1 eV too low; no alloy or metallic compound was checked, and of magnetic compounds only two oxides, whose O vacancies were 0.3 and 0.9 eV too high."}, "notes": ["Those differ slightly, which adds to the error of any difference between the runs, and can by itself fail a check.", "It is in a supercell of 120 atoms that repeats every 10.1 Å.", "In the compound the chemical potential of Si is at most its element's, and wherever it is lower, the vacancy costs less by as much.", "Only the neutral defect was calculated, though in a crystal with a gap a charged one may cost less.", "The remaining notes are on the crystal's structure and ground state.", "The gap in r²SCAN is typically 20 to 30% too narrow, by our tests."], "caution": "Some of these results are doubtful; see the notes after them.", "structure": {"cell": {"a": 9.631, "b": 8.631, "c": 5.268, "beta": 105.91}, "sites": [["Ca", "4a", 0, 0.1866, 0], ["Al", "4a", 0.0081, 0.4107, 0.5208], ["Al", "4a", 0.2972, 0.402, 0.9695], ["Si", "4a", 0.2223, 0.0963, 0.5418], ["O", "4a", 0.1065, 0.4266, 0.8833], ["O", "4a", 0.1402, 0.2576, 0.4626], ["O", "4a", 0.1626, 0.0111, 0.7714], ["O", "4a", 0.3737, 0.4742, 0.7329], ["O", "4a", 0.3719, 0.2226, 0.0802], ["O", "4a", 0.3973, 0.0898, 0.634]], "relaxed_in": "r²SCAN", "starting_structure": "a calculated one from the Materials Project"}, "values": {"formation_energy_with_its_atom_put_in_its_element_eV": 12.59, "the_same_with_no_atom_moved_eV": 15.43, "element_as": "Si (space group Fd-3m)", "change_of_net_moment_muB": 2.0}, "ground_state": {"method": "r²SCAN", "program": "dft", "energy_above_hull_meV_per_atom": 56, "magnetic_order": "none"}, "notes_on_the_results": {"notes": ["Relaxing moves the nearest atoms: 4 O by between 0.83 Å inwards and 0.21 Å outwards. That counts only the distance from the site, and the whole move is up to 1.51 Å. The distances that shorten by 0.4 Å or more, to under 3.6 Å, are 1 O–O from 2.80 to 1.23 Å, 1 Ca–O from 4.41 to 3.17 Å, 1 Al–O from 3.50 to 2.91 Å, 1 Al–O from 4.57 to 3.34 Å, 1 O–O from 3.38 to 2.83 Å and 1 O–O from 4.48 to 3.34 Å.", "The crystal's gap in r²SCAN is 5.61 eV, and the vacancy leaves 2.0 electrons in it, about 0.3 eV above the valence band, and 2.0 empty states in it, about 1.7 eV above the valence band. Further filled levels lie up to about 0.2 eV above the valence band.", "Many real oxides, nitrides and halides trap a hole on one or two anions beside a cation's vacancy, and a functional without exact exchange tends to spread it. So such a vacancy's empty levels may lie much deeper in the gap, and nothing here shows that it is a shallow acceptor.", "A learned potential (PET-OMat) gave DFT its first guess. It also pushed the atoms around this vacancy to look for other minima, and the lowest that it reached in that way led DFT to a higher form. Ten further starting structures for DFT had a new bond or two between the vacancy's anions, or one anion moved into the empty site. Those gave no clearly lower form. The lowest form with a new pair of O that had no moment was also relaxed with spin started on those atoms. That gave the lowest form. Each guess in which two O had paired was also relaxed with spin on them from its first step. That ended at about the lowest form's energy and moment. Such a search can miss a still lower form. Also relaxed: the same site from a pushed guess, 0.15 eV higher (its largest move is O's 1.64 Å, its shortest new contact is O–O at 1.39 Å and its highest filled level lies about 0.5 eV above the valence band); the same site from a starting structure with an anion in the empty site, 0.28 eV higher (its largest move is O's 1.96 Å and its shortest new contact is O–O at 1.28 Å); the same site from a starting structure with an anion in the empty site, 0.32 eV higher (its largest move is O's 1.52 Å, its shortest new contact is O–O at 1.46 Å and its highest filled level lies about 1.2 eV above the valence band); the same site from a starting structure with bonded anions, 0.45 eV higher; the same site from a starting structure with bonded anions, 0.58 eV higher; the same site from a starting structure with an anion in the empty site, 1.04 eV higher; the same site from a starting structure with bonded anions, 1.24 eV higher; the same site from its first guess, 1.59 eV higher; the same site from a starting structure with bonded anions, 1.87 eV higher; the same site from a starting structure with bonded anions, 1.91 eV higher; the same site from a starting structure with bonded anions, 1.94 eV higher. Part of that comparison is only on the relaxation's coarser k-points.", "The remaining notes are on the crystal's structure and ground state.", "Another structure of this formula, one from the Materials Project in space group C2, lies 36 meV per atom below the crystal."]}, "run_times": {"this_property": ["The learned potential PET-OMat, relaxations of a supercell with a vacancy (119 atoms, 1 defect position): 1.8 min on 16 vCPUs (Intel Xeon).", "r²SCAN relaxation in a fixed cell, 18 runs (119 atoms, 4 k-points): from 33 s (9 steps) to 86 s (spin-polarised, 2 steps) on 16 vCPUs, summing to 17 min.", "r²SCAN single point, 25 runs (119 atoms): from 16 s (4 k-points) to 44 s (4 k-points, spin-polarised) on 16 vCPUs, summing to 14 min.", "r²SCAN single point, 2 runs (20 atoms): 17 s (24 k-points) and 49 s (108 k-points) on 4 vCPUs (Intel Xeon).", "r²SCAN single point, 2 runs (119 atoms, 4 k-points, spin-polarised): 1.7 to 1.8 min each on 16 vCPUs (Intel Xeon).", "r²SCAN single point (119 atoms, 4 k-points, spin-polarised): 17 min on 4 vCPUs (Intel Xeon).", "r²SCAN relaxation in a fixed cell, 4 runs (119 atoms, 4 k-points, spin-polarised): from 44 s (2 steps) to 3.3 min (11 steps) on 16 vCPUs (Intel Xeon), summing to 7.2 min.", "r²SCAN relaxation in a fixed cell (120 atoms, 4 k-points, 5 steps): 78 s on 4 vCPUs (Intel Xeon).", "r²SCAN single point, 3 runs (119 atoms, 4 k-points, spin-polarised): 2.0 to 7.1 min each on 4 vCPUs (Intel Xeon), summing to 12 min.", "r²SCAN single point (119 atoms, 18 k-points, spin-polarised): 1.7 min on 16 vCPUs (Intel Xeon).", "Together these used 14 vCPU-hours.", "Its runs, timed or not, include those on the perfect crystal, but not any shared ones behind its element's energy."]}}